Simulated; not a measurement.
{"formula": "Mn3Ge", "space_group": "P6_3/mmc", "property": "relaxed structure and ground state", "method": {"name": "r²SCAN", "program": "dft", "in_general": "The crystal is relaxed with density functional theory in a plane-wave PAW code, using r²SCAN, a meta-GGA functional, with spin. DFT starts from a learned potential's guess (PET-MAD or PET-OMat) where that lies near the starting structure, and from the starting structure too where the guess goes far. A few collinear magnetic orders are tried wherever a moment survives, and the relaxation keeps the starting symmetry unless such an order lowers it. All this is at 0 K, for perfectly ordered crystals, without zero-point energy, spin–orbit coupling, a Hubbard U or long-range dispersion forces.", "caveats": ["In our tests r²SCAN made most magnetic metals' net moments too large, a few by over half. A weak moment can be several times too large, and even a large one may not be real.", "Real crystals have a little extra Mn on the Ge sites. This is the ideal Mn₃Ge."]}, "notes": ["In our tests r²SCAN made most magnetic metals' net moments too large, a few by over half. A weak moment can be several times too large, and even a large one may not be real."], "caution": "Some of these results are doubtful; see the notes after them.", "structure": {"cell": {"a": 5.35, "c": 4.41}, "sites": [["Mn", "6h", 0.8339, 0.6678, 0.25], ["Ge", "2c", "1/3", "2/3", 0.25]], "relaxed_in": "r²SCAN", "starting_structure": "a calculated one from the Materials Project", "before_relaxation": {"space_group": "P6_3/mmc", "cell": {"a": 5.178, "c": 4.178}, "sites": [["Mn", "6h", 0.8387, 0.6774, 0.25], ["Ge", "2c", "1/3", "2/3", 0.25]]}}, "values": {"volume_Å3_per_atom": 13.66, "density_g_per_cm3": 7.21, "formation_energy_eV_per_atom": -0.117, "cohesive_energy_eV_per_atom": 3.51, "band_gap_eV": 0.0, "magnetic_order": "ferrimagnetic", "net_spin_moment_μB_per_formula_unit": 2.64, "largest_atomic_spin_moment_μB": 3.67}, "notes_on_the_results": {"notes": ["Relaxed Mn₃Ge: space group P6_3/mmc, 8 atoms in the primitive cell, 13.66 Å³ per atom, 7.21 g/cm³", "Neighbours: Mn has 8 Mn (2 at 2.67, 2 at 2.68 and 4 at 2.69 Å) and 4 Ge (2 at 2.67 and 2 at 2.69 Å) [anticuboctahedron]. Ge has 12 Mn (6 at 2.67 and 6 at 2.69 Å) [anticuboctahedron]. The shortest Ge–Ge distance is 3.79 Å.", "Formation energy: −0.117 eV per atom, from antiferromagnetic δ-Mn (space group Im-3m, lower in r²SCAN than its usual form) and Ge (space group Fd-3m).", "Magnetism: ferrimagnetic, with a net moment of 2.64 μB per formula unit (μ₀M = 0.563 T). Spins are opposed in 2/3 of the Mn–Mn pairs at 2.67 Å and in 2/3 at 2.69 Å. The moments within atomic spheres, whose radii are about 0.4 of each atom's shortest bond and so grow with it, are Mn 3.18 and −3.67; Ge −0.07 μB.", "This is the lowest state found from 14 collinear starts. On the structure relaxed from parallel spins, rougher runs with fewer k-points give the states these energies in meV per Mn, by the share of Mn–Mn pairs that are opposed: this order (2/3 at 2.70 Å, 2/3 at 2.72 Å and none at 3.83 Å), −68; none at 2.70 Å, 2/3 at 2.72 Å and 2/3 at 3.83 Å, −53; 2/3 at 2.70 Å, half at 2.72 Å and half at 3.83 Å, −47; 2/3 at 2.70 Å, 2/3 at 2.72 Å and 1/3 at 3.83 Å, −36; parallel, 0. With each relaxed and with the full k-points, this state lies 88 meV per Mn below parallel spins. The list leaves out further states, from −35 up.", "By our own fit to the orders' energies, the couplings compete. So a non-collinear order, which this search leaves out, is likely to be lower.", "This order strains the crystal by up to 0.6% and shifts atoms by up to 0.06 Å, which is averaged out in the structure above.", "Band gap (r²SCAN): none, so it is a metal. The density of states at the Fermi level, averaged over about 0.1 eV, is 0.59 per eV per atom. Its spin polarisation is 27%, in favour of the minority spin."], "on_the_method": {"caveats": ["Its ground state is ferrimagnetic by opposed spins, unequal in size or number, on sites that are all alike in the starting structure."]}}, "run_times": {"this_calculation": ["r²SCAN single point, 11 runs (8 atoms, spin-polarised): from 34 s to 1.9 min (both of those: 392 k-points, light settings) on 4 vCPUs, summing to 14 min.", "r²SCAN single point, 9 runs (spin-polarised): from 13 s (16 atoms, 192 k-points, light settings) to 41 s (16 atoms, 550 k-points) on 16 vCPUs, summing to 3.7 min.", "r²SCAN relaxation, 4 runs (spin-polarised): from 29 s (8 atoms, 441 k-points, 5 steps) to 2.3 min (16 atoms, 180 k-points, 9 steps) on 16 vCPUs, summing to 5.8 min.", "r²SCAN single point with band energies (8 atoms, 1,100 k-points, bands at 316 k-points, spin-polarised): 55 s on 16 vCPUs (Intel Xeon).", "Together these used 3.7 vCPU-hours."]}}